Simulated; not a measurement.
{"formula": "CaMn2Al10", "space_group": "Cmcm", "property": "electric field gradients and quadrupole couplings", "method": {"name": "r²SCAN", "program": "dft", "known_error": "In our tests on 74 crystals, none a known magnet or with a U, 83 quadrupole couplings lay typically 10% from the measured ones, but small ones can be far off, and in four salts with nearly degenerate d orbitals Fe's Mössbauer splittings were mostly 1.6 to 3 times too large."}, "notes": ["The gradients are for atoms at rest. Vzz is the tensor's principal value of largest size. A coupling is the size of eQVzz/h, for the isotope's tabulated quadrupole moment Q (Stone, IAEA, INDC(NDS)-0833, 2021). A site's number counts its element's sites in the structure's order.", "The gradients are those of the magnetic state, whose order, uneven filling of the orbitals or slight distortion can give a site a gradient or an asymmetry that the structure's symmetry forbids. Where it makes a site's atoms differ, the largest is given. An NQR line leaves out the hyperfine field of that order, which would split it.", "The remaining notes are on the crystal's structure and ground state.", "r²SCAN can give a metal moments that are too large, or that the real one lacks, and can choose the wrong order."], "caution": "Some of these results are doubtful; see the notes after them.", "values": {"sites": {"Ca": {"Vzz_1e21_V_per_m2": 0.24, "asymmetry": 0.01, "isotope": "43Ca", "quadrupole_coupling_size_MHz": 0.233, "highest_NQR_line_MHz": 0.05}, "Mn": {"Vzz_1e21_V_per_m2": 1.19, "asymmetry": 0.79, "isotope": "55Mn", "quadrupole_coupling_size_MHz": 9.51, "highest_NQR_line_MHz": 2.6}, "Al1": {"Vzz_1e21_V_per_m2": -3.09, "asymmetry": 0.04, "Vzz_axis": "along b (towards a neighbouring Mn)", "isotope": "27Al", "quadrupole_coupling_size_MHz": 11.0, "highest_NQR_line_MHz": 3.29}, "Al2": {"Vzz_1e21_V_per_m2": 2.41, "asymmetry": 0.29, "Vzz_axis": "at 66° to its shortest bond (to Al)", "isotope": "27Al", "quadrupole_coupling_size_MHz": 8.53, "highest_NQR_line_MHz": 2.52}, "Al3": {"Vzz_1e21_V_per_m2": 3.09, "asymmetry": 0.11, "Vzz_axis": "at 49° to its shortest bond (to Al)", "isotope": "27Al", "quadrupole_coupling_size_MHz": 10.9, "highest_NQR_line_MHz": 3.28}, "Al4": {"Vzz_1e21_V_per_m2": 0.33, "asymmetry": 0.81, "Vzz_axis": "towards a neighbouring Al", "isotope": "27Al", "quadrupole_coupling_size_MHz": 1.18, "highest_NQR_line_MHz": 0.321}, "Al5": {"Vzz_1e21_V_per_m2": 2.62, "asymmetry": 0.66, "Vzz_axis": "along a", "isotope": "27Al", "quadrupole_coupling_size_MHz": 9.28, "highest_NQR_line_MHz": 2.6}}}, "structure": {"cell": {"a": 9.046, "b": 10.319, "c": 9.121}, "sites": [["Ca", "4c", 0, 0.1241, 0.25], ["Mn", "8d", 0.25, 0.25, 0], ["Al", "8e", 0.2299, 0, 0], ["Al", "8f", 0, 0.1578, 0.5982], ["Al", "8f", 0, 0.3765, 0.0445], ["Al", "8g", 0.1521, 0.6277, 0.25], ["Al", "8g", 0.2302, 0.3633, 0.25]], "relaxed_in": "r²SCAN", "starting_structure": "a calculated one from the Alexandria database"}, "ground_state": {"method": "r²SCAN", "program": "dft", "energy_above_hull_meV_per_atom": 0, "magnetic_order": "antiferromagnetic"}, "notes_on_the_results": {"notes": ["By Löwdin's projections, Al1's p orbital along the axis of Vzz holds 0.85 electrons, and the two across it 0.69 each on average; Al3's p orbital along the axis of Vzz holds 0.62 electrons, and the two across it 0.79 each on average; Al5's p orbital along the axis of Vzz holds 0.67 electrons, and the two across it 0.80 each on average. These counts move charge from anions to cations, so they compare only between sites with like neighbours, and to about 0.03 electron. In our tests an imbalance of under 0.2 electron followed the gradient poorly.", "At Ca and Mn, a coarser mesh of k-points may change the gradient by up to a quarter, or by 0.04 × 10²¹ V/m² where it is small.", "Where the asymmetry is near 1, Vzz's sign and axis say little."]}, "run_times": {"this_property": ["r²SCAN single point with electric field gradients, 2 runs (52 atoms, spin-polarised): 51 s (72 k-points) and 81 s (128 k-points) on 16 vCPUs (AMD EPYC).", "r²SCAN single point (52 atoms, 120 k-points, spin-polarised): 1.8 min on 16 vCPUs (AMD EPYC).", "Together these used 64 vCPU-minutes."]}}